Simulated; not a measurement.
{"formula": "CsNi2F6", "space_group": "Fd-3m", "property": "magnetic ordering temperature, exchange couplings and magnons", "method": {"name": "r²SCAN linear response, with a classical Monte Carlo", "program": "The DFT code and UppASD 6.0.2"}, "notes": ["The spins are turned slightly, with all the electrons free to relax, and the energy is mapped on E = −Σ J e·e over pairs of unit vectors, so a positive J favours parallel spins.", "The response leaves out the U with which the crystal was relaxed.", "The Curie–Weiss temperature is much rougher than an ordering temperature, and can have the wrong sign where couplings compete.", "A coupling's neighbours are the number of such pairs that an atom of its first site has, on average.", "The remaining notes are on the crystal's structure and ground state.", "r²SCAN+U can choose the wrong magnetic order, or give one to a crystal that really has none."], "caution": "Some of these results are doubtful; see the notes after them.", "structure": {"origin_choice": 2, "cell": {"a": 10.156}, "sites": [["Cs", "8a", 0.125, 0.125, 0.125], ["Ni", "16d", 0.5, 0.5, 0.5], ["F", "48f", 0.4319, 0.125, 0.125]], "relaxed_in": "r²SCAN+U (U = 2.4 eV on Ni)", "starting_structure": "a calculated one from the Materials Project"}, "values": {"curie_temperature_K": 230, "mean_field_temperature_K": 312, "curie_weiss_temperature_K": 312, "model_keeps_the_order": true, "magnon_bandwidth_meV": 152, "spin_wave_stiffness_meV_Å2": 333, "exchange_stiffness_pJ_per_m": 3.1, "mean_spins_with_what_they_induce_μB": {"Ni": 1.5}, "chief_couplings": [{"pair": "Ni–Ni", "distance_Å": 3.59, "neighbours": 6, "J_meV": 11.3}, {"pair": "Ni–Ni", "distance_Å": 6.22, "neighbours": 12, "J_meV": -0.3}, {"pair": "Ni–Ni", "distance_Å": 7.18, "neighbours": 6, "J_meV": 2.9}, {"pair": "Ni–Ni", "distance_Å": 7.18, "neighbours": 6, "J_meV": -0.1}]}, "ground_state": {"method": "r²SCAN+U", "program": "dft", "energy_above_hull_meV_per_atom": 0, "magnetic_order": "ferromagnetic"}, "notes_on_the_results": {"notes": ["An oxide or a halide without a gap is often a false metal, whose couplings can be far from the real crystal's.", "In this calculation it is a metal.", "All of one atom's couplings add up to: Ni +80.6 meV. The model fades them out between 12 and 24 Å, and each sum is of the faded ones, though the chief couplings are given whole.", "In the model this order is stable against every small turn, so no spiral, canting or other order lies lower.", "The magnons are from linear spin-wave theory without anisotropy. The higher magnons would be broadened by the electrons' spin flips.", "The response is on a k-mesh of 343 points, with a smearing of 0.1 eV.", "A metal's distant couplings converge slowly. In our test on 142 metals of up to 16 atoms, by the force theorem, a k-mesh 1.5 times as fine, with the couplings faded out by 36 Å, changed the mean-field temperature by a median 1%. It changed those stiffnesses and magnon speeds that we would give as values by a median 3%, and one in ten by over 14%, and it reversed the order's stability against small turns in 9 of the metals.", "The remaining notes are on the crystal's structure and ground state.", "The crystal's relaxation began in space group Imma with 18 atoms in the primitive cell, and ended within 0.03 Å of the higher symmetry of space group Fd-3m.", "The crystal comes out as a metal with its U, which suits insulators: a U favours moments, and an order of charges or orbitals that would open a gap can be missed."]}, "run_times": {"this_property": ["r²SCAN single point (18 atoms, 72 k-points, spin-polarised, light settings): 2.3 min on 4 vCPUs (AMD EPYC).", "r²SCAN single point with exchange couplings (18 atoms, 7×7×7 k-mesh, spin-polarised): 9.5 min on 8 vCPUs (Intel Xeon).", "UppASD, classical Heisenberg Monte Carlo temperature scan with the model's ground state and spin waves (4 spins and 1,732 couplings per cell, supercells of some thousands of spins): 2.5 min on 2 vCPUs (AMD EPYC).", "Together these used 90 vCPU-minutes."]}}